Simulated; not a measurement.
{"series": "Knocking atoms off bare monoclinic HfO₂(-111), then modified (added HF: 1 in the cell, or 0.8 per nm²), along the normal", "what_changes": "the kicked atoms", "about": "These values are gathered from the members' own records, and the series may have further members that aren't given here. A pair of members is compared in the methods that have both. The methods disagree on it if two put it in opposite orders, each by more than any stated margin, and it's otherwise too close to tell if one is within that margin. Signs are counted likewise. A percentage is null where the mean size is within the margin. Agreement between methods doesn't show that they're right.", "quantities": [{"quantity": "the least kick that takes it off, in eV", "methods_and_checks": ["Molecular dynamics in r²SCAN in VASP, on few k-points, with each threshold found to within 3%. Where surfaces are compared, each has one site, chosen for its few bonds to the host, and beside a foreign atom if any is. It needn't be the easiest site. A group's atoms all get the same velocity, and the threshold for a recoil of just one of them could be quite different. A sample was searched again in other functionals. Three thresholds in r²SCAN were checked against electron-beam damage. A threshold's largest part is the energy to free an atom, which was checked by 24 elements' cohesive energies, without zero-point or spin–orbit terms. In r²SCAN those are a mean of 0.36 eV (6%) off, and the differences between elements 0.51 eV (25%), of which 94% have the right sign. The three thresholds meet the marks that were set beforehand, and those differences miss theirs, of 20%. Neither check has a surface of this sort, so it's unchecked."], "members": [{"member": "F from atom 109, with 2 bonds to Hf", "note": "Its own record lists doubts.", "r²SCAN": 8.39}, {"member": "Hf from atom 98, with 7 bonds to F and O", "note": "HfFO(OH) leaves. Its own record lists doubts.", "r²SCAN": 24.2}, {"member": "HfF from atom 98, with 7 bonds to Hf and O", "note": "HfFO(OH) leaves. Its own record lists doubts.", "r²SCAN": 16.4}]}, {"quantity": "the frozen removal energy, in eV", "methods_and_checks": ["In VASP, on few k-points. The energy to take the kicked atoms far away with every atom frozen, theirs and the slab's, as single points on the r²SCAN structure. The slab and the free atoms are each neutral, and each the lowest that a few starting spins led to. The other methods start from r²SCAN's electronic states, and only rVV10 has long-range dispersion. Nothing relaxes, so it's more than a desorption energy. It can't be measured."], "members": [{"member": "F from atom 109, with 2 bonds to Hf", "note": "Its own record lists doubts.", "r²SCAN": 7.5, "r²SCAN+rVV10": 7.58, "PBEsol": 7.73, "RPBE": 7.0, "HSE06": 7.27}, {"member": "Hf from atom 98, with 7 bonds to F and O", "note": "Its own record lists doubts.", "r²SCAN": 26.09, "r²SCAN+rVV10": 26.42, "PBEsol": 25.88, "RPBE": 23.49, "HSE06": 26.31}, {"member": "HfF from atom 98, with 7 bonds to Hf and O", "note": "Its own record lists doubts.", "r²SCAN": 22.57, "r²SCAN+rVV10": 22.97, "PBEsol": 22.02, "RPBE": 19.63, "HSE06": 22.74}], "agreement": {"margin": 0.1, "all methods": {"on_each_member's_sign": {"agree": 3, "disagree": 0}, "on_each_pair's_order": {"agree": 3, "disagree": 0}}, "r²SCAN+rVV10 against r²SCAN": {"on_each_member's_sign": {"agree": 3, "disagree": 0}, "on_each_pair's_order": {"agree": 3, "disagree": 0}, "mean_difference": 0.27, "mean_absolute_difference_as_percent_of_the_mean_size": 1.4, "mean_absolute_difference_in_changes_between_members_as_percent_of_their_mean_size": 1.7}, "PBEsol against r²SCAN": {"on_each_member's_sign": {"agree": 3, "disagree": 0}, "on_each_pair's_order": {"agree": 3, "disagree": 0}, "mean_difference": -0.177, "mean_absolute_difference_as_percent_of_the_mean_size": 1.8, "mean_absolute_difference_in_changes_between_members_as_percent_of_their_mean_size": 4.2}, "RPBE against r²SCAN": {"on_each_member's_sign": {"agree": 3, "disagree": 0}, "on_each_pair's_order": {"agree": 3, "disagree": 0}, "mean_difference": -2.01, "mean_absolute_difference_as_percent_of_the_mean_size": 10.8, "mean_absolute_difference_in_changes_between_members_as_percent_of_their_mean_size": 13.1}, "HSE06 against r²SCAN": {"on_each_member's_sign": {"agree": 3, "disagree": 0}, "on_each_pair's_order": {"agree": 3, "disagree": 0}, "mean_difference": 0.0533, "mean_absolute_difference_as_percent_of_the_mean_size": 1.1, "mean_absolute_difference_in_changes_between_members_as_percent_of_their_mean_size": 2.4}}}]}